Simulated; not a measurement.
{"formula": "VCrP", "space_group": "P-62m", "property": "altermagnetism and spin splitting", "method": {"name": "r²SCAN", "program": "dft", "known_error": "Its classing of a given order agreed with a second analysis for all 137 antiferromagnets in our tests, so it is as sure as the calculated order and structure."}, "notes": ["The remaining notes are on the crystal's structure and ground state.", "r²SCAN puts the magnetic metals Cr, Fe and Co too low in energy beside many of their compounds, so one that has been made can seem unstable, most of all where that element is among its competing phases."], "caution": "The crystal's structure or ground state is in some doubt; see the notes after the results.", "values": {"is_altermagnet": false, "largest_spin_moment_within_a_sphere_μB": 0.39}, "structure": {"cell": {"a": 6.25, "c": 3.142}, "sites": [["V", "3f", 0.4017, 0, 0], ["Cr", "3g", 0.7429, 0, 0.5], ["P", "1a", 0, 0, 0], ["P", "2d", "1/3", "2/3", 0.5]], "relaxed_in": "r²SCAN", "starting_structure": "a calculated one from the Open Quantum Materials Database"}, "ground_state": {"method": "r²SCAN", "program": "dft", "energy_above_hull_meV_per_atom": 17, "magnetic_order": "antiferromagnetic", "kind_of_order_is_decided_in_this_method": false}, "notes_on_the_results": {"notes": ["In the calculated order, spins are opposed in all of the Cr–V pairs at 2.65 Å and in all at 2.71 Å. The real crystal's pattern can be another.", "It isn't an altermagnet, since a translation takes one spin's atoms to the other's, which makes the two spins' bands the same at every k-point. None of the orders that were searched is one.", "The remaining notes are on the crystal's structure and ground state.", "The magnetic order is undecided, since the lowest states are too close to rank with confidence. DFT often gives a metal weak moments that the real one lacks, so this one's may not be real.", "In its magnetic order, a distortion shifts atoms by up to 0.03 Å, which is averaged out in the structure that is given."]}}